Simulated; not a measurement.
{"formula": "BaHo2CoO5", "space_group": "Pnma", "property": "band gap and magnetic moments under pressure", "method": {"name": "r²SCAN+U (U = 2.3 eV on Co), from cells of slightly less and more volume with the shape and atoms relaxed, at 0 K", "program": "our DFT code", "known_error": "In our tests of r²SCAN on nine mostly stiff crystals without moments, the gap's dE/d ln V was on average 1.0 eV from the measured one and its dE/dP 7 meV per GPa, though a soft crystal's error per GPa can be many times that, and those tests say nothing of a magnet's slopes; none of those tests used our PAW files with 4f in the core."}, "notes": ["With 4f held in the core, the band edges are those of the other electrons, and the real crystal may have a 4f level between them.", "The remaining notes are on the crystal's structure and ground state.", "Ho is calculated as trivalent, with its 4f electrons held in the core, so their moment and levels are left out. Its PAW file is pslibrary's, regenerated with an added f projector that was set by agreement with VASP.", "In our tests on oxides, the gap in r²SCAN with a U missed measured ones by 0.5 eV on average, and was about as often too wide as too narrow.", "r²SCAN+U can choose the wrong magnetic order, or give one to a crystal that really has none."], "caution": "Some of these results are doubtful; see the notes after them.", "structure": {"cell": {"a": 12.227, "b": 5.692, "c": 7.03}, "sites": [["Ba", "4c", 0.0992, 0.25, 0.0789], ["Ho", "4c", 0.2083, 0.25, 0.6211], ["Ho", "4c", 0.4256, 0.25, 0.9016], ["Co", "4c", 0.3468, 0.25, 0.307], ["O", "4c", 0.3977, 0.25, 0.577], ["O", "8d", 0.0654, 0.5029, 0.6665], ["O", "8d", 0.2247, 0.4991, 0.3618]], "relaxed_in": "r²SCAN+U (U = 2.3 eV on Co)", "starting_structure": "a measured one from the Crystallography Open Database"}, "values": {"gap_slope_with_pressure_meV_per_GPa": -23.5, "gap_slope_with_log_volume_eV": 3.32, "least_direct_gap_slope_with_log_volume_eV": 3.35, "log_moment_slope_with_log_volume": 0.03, "hydrostatic_bulk_modulus_GPa": 141}, "ground_state": {"method": "r²SCAN+U", "program": "our DFT code", "energy_above_hull_meV_per_atom": 0, "band_gap_eV": 2.91, "magnetic_order_without_4f_moments": "antiferromagnetic"}, "notes_on_the_results": {"notes": ["With 2% less and more volume (steps of 0.02 in ln V), and the shape and atoms relaxed, in the same magnetic order, the pressure changes by +2.95 and −2.70 GPa, which is a bulk modulus of 141 GPa. Each 1% of volume changes a by 0.30%, b by 0.27% and c by 0.43%.", "The r²SCAN+U gap changes by −67 meV when squeezed and by +66 meV when stretched, so dE/d ln V is 3.32 eV and dE/dP is −23.5 meV per GPa.", "The least direct gap changes by −67 meV when squeezed and by +67 meV when stretched, so its dE/d ln V is 3.35 eV and its dE/dP is −23.7 meV per GPa.", "The integral of the spin density's size, which is 0.34 μB per atom, changes by −0.06% when squeezed and by +0.05% when stretched, so d ln m/d ln V is 0.03.", "Its elastic constants didn't settle whether the structure is mechanically stable, and these results are for it with its symmetry kept.", "The remaining notes are on the crystal's structure and ground state.", "Learned potentials relaxed some other structures of this formula and put them higher, and DFT didn't calculate them, so one may still be lower."]}, "run_times": {"this_property": ["Our DFT code, r²SCAN+U relaxation in a fixed cell, 7 runs (72 atoms, 48 k-points, spin-polarised): from 6.8 min (5 steps) to 27 min (11 steps) on 16 vCPUs (Intel Xeon), summing to 2.0 h.", "Our DFT code, r²SCAN+U single point with band energies, 3 runs (72 atoms, 48 k-points, spin-polarised): from 2.1 min (bands at 23 k-points) to 4.7 min (bands at 28 k-points) on 16 vCPUs (Intel Xeon), summing to 11 min.", "Together these used 35 vCPU-hours."]}}